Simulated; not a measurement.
{"formula": "Li4Cu3Mn(PO4)4", "space_group": "Pm", "property": "magnetic ground state among collinear orders", "method": {"name": "r²SCAN+U (U = 3 eV on Cu and 1.7 eV on Mn)", "program": "dft", "known_error": "On oxides and halides with a U in our tests, it told rightly whether a magnet has a net moment or is an antiferromagnet in 158 of 184, missed measured ordered moments by 0.3 μB on average, and gave an order to 10 of 11 that really have none. Its competing phases and elements may have used any of our builds. Put on one zero, their energies agreed within 0.13 meV per atom in nine of ten, but about one magnetic run in fifty ended in another state."}, "notes": ["The moments are spins alone, and a site's is that within a sphere whose radius is about 0.4 of its atom's shortest bond.", "A label such as Cu1 counts that element's sites, in the structure's order.", "In our tests on ten oxides and oxychlorides of divalent Cu, the gap in r²SCAN with a U missed measured ones by 0.4 eV on average, and was from 1.0 too narrow to 0.4 too wide.", "Where Cu is beyond divalent, the gap and the moments can be false: r²SCAN with a U gave both to LaCuO₃, whose films are paramagnetic metals (Wang et al., arXiv:2504.07369, 2025)."], "caution": "Some of these results are doubtful; see the notes after them.", "values": {"magnetic_order": "ferrimagnetic", "kind_of_order_is_decided_in_this_method": false, "net_moment_μB_per_formula_unit": 2.0, "magnetisation_T": 0.082, "site_moments_μB": {"Cu1": -0.76, "Cu2": -0.76, "Cu3": -0.77, "Mn": 4.2, "O1": -0.06, "O2": -0.06, "O3": -0.04, "O4": -0.04, "O5": -0.04, "O7": -0.05, "O10": -0.04, "O12": -0.04}, "list_of_orders": [{"order": "the ground state's order (spins opposed in all of the Cu1–Mn pairs at 3.84 Å, none of the Cu2–Cu3 pairs at 3.92 Å and none of the Cu1–Cu2 pairs at 5.31 Å)", "energy_meV_per_magnetic_atom": -10.3}, {"order": "spins opposed in all of the Cu1–Mn pairs at 3.84 Å, all of the Cu2–Cu3 pairs at 3.92 Å and all of the Cu1–Cu2 pairs at 5.31 Å", "energy_meV_per_magnetic_atom": -9.4}, {"order": "spins opposed in all of the Cu1–Mn pairs at 3.84 Å, half of the Cu2–Cu3 pairs at 3.92 Å and all of the Cu1–Cu2 pairs at 5.31 Å", "energy_meV_per_magnetic_atom": -9.3}, {"order": "parallel spins", "energy_meV_per_magnetic_atom": 0}]}, "structure": {"cell": {"a": 4.706, "b": 6.105, "c": 9.929, "beta": 91.06}, "sites": [["Li", "2c", 0, 0.2527, 0], ["Li", "2c", 0.4902, 0.2538, 0.5149], ["Cu", "1a", 0.5515, 0, 0.2229], ["Cu", "1a", 0.9407, 0, 0.7242], ["Cu", "1b", 0.4428, 0.5, 0.7948], ["Mn", "1b", 0.0291, 0.5, 0.2904], ["P", "1a", 0.081, 0, 0.4149], ["P", "1a", 0.4209, 0, 0.9132], ["P", "1b", 0.5774, 0.5, 0.0965], ["P", "1b", 0.9063, 0.5, 0.6112], ["O", "1a", 0.1794, 0, 0.565], ["O", "1a", 0.3174, 0, 0.0612], ["O", "1a", 0.7474, 0, 0.905], ["O", "1a", 0.7547, 0, 0.4008], ["O", "1b", 0.2339, 0.5, 0.6173], ["O", "1b", 0.2542, 0.5, 0.0974], ["O", "1b", 0.6954, 0.5, 0.9516], ["O", "1b", 0.7854, 0.5, 0.4658], ["O", "2c", 0.2201, 0.2025, 0.3504], ["O", "2c", 0.2817, 0.2021, 0.8461], ["O", "2c", 0.7155, 0.2997, 0.1687], ["O", "2c", 0.776, 0.2968, 0.6793]], "relaxed_in": "r²SCAN+U (U = 3 eV on Cu and 1.7 eV on Mn)", "starting_structure": "a calculated one from the Materials Project"}, "ground_state": {"method": "r²SCAN+U", "program": "dft", "energy_above_hull_meV_per_atom": 12}, "notes_on_the_results": {"notes": ["By their coarse meshes of k-points, the list's energies can be several meV off.", "The magnetic order is undecided, since the lowest states are too close to rank with confidence. One of them has opposed spins and no net moment, and the values are for another. Spins are opposed in all of the Cu1–Mn pairs at 3.84 Å and in none of the Cu2–Cu3 pairs at 3.92 Å.", "This is the lowest state found from 16 collinear starts. The list's distances and energies, per Cu or Mn atom, are from rougher runs with fewer k-points, on the structure relaxed from parallel spins. With the two compared states relaxed and with the full k-points, this state lies 10.8 meV per Cu or Mn atom below parallel spins. In rougher runs, whose k-points may differ, another magnetic order lies only 1.9 meV per Cu or Mn atom above the one that is given, and has a gap in r²SCAN+U that is about 0.3 eV wider. The list leaves out further states, from −8.7 up.", "The electrons with a U may settle in several states, and this is the lowest that a search found in this cell."]}}